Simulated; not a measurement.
{"formula": "Rb2ScPuSe4", "space_group": "P2/m", "property": "relaxed structure and formation energy", "method": {"name": "r²SCAN+rVV10", "program": "dft", "known_error": "On compounds of Pa to Cm in our tests, with or without rVV10, it missed over 50 measured formation enthalpies by 0.07 to 0.08 eV per atom and 147 volumes by 2.2% on average."}, "notes": ["A learned potential took the relaxation's first steps, and DFT finished it. No distortion of lower symmetry was looked for, except any that an order of spins or orbitals brings, so the crystal may be unstable against one.", "The values with spin–orbit coupling rest on a further run, with no atom moved and the spins started along c. All the others leave it out. With Pa to Cm we haven't tested the coupling's effect on the formation energy against measurement, and it can differ much between functionals and between programs.", "The hull is built from a list of measured and predicted phases of these elements, in the same method. Most of those were relaxed by a learned potential and then loosely by DFT, which in a few left the potential's cell as it was.", "In our tests the cohesive energies of 22 transition metals missed by 0.4 eV per atom on average, and a compound carries its elements' errors in proportion.", "In our tests the cohesive energies of Th to Cm missed by up to 1 eV per atom.", "The density takes Pu's mass number as 244.", "A label such as Rb1 counts that element's sites, in the structure's order.", "The formation energy is relative to bcc Rb, hcp Sc (ferromagnetic in r²SCAN+rVV10, unlike the real metal; the moments lower that metal by about 40 meV per Sc atom), distorted δ-Pu (not its usual form, antiferromagnetic in r²SCAN+rVV10, unlike the real metal) and trigonal Se.", "Our list of phases has no other structure of this formula, so none was compared.", "A partly filled 5f shell has several states in r²SCAN, and a calculation can end in one that is up to 0.1 eV per atom above the lowest, with another gap and another ranking of the magnetic orders.", "The moments on plutonium are the spins alone, without the orbital moment, which opposes the spin and is usually as large or larger. The real moments on plutonium, and their order, may be quite different, or they may vanish. With five 5f electrons plutonium's real moment is about 1 μB at most, and with six it is zero, so a larger spin here doesn't mean a larger real moment.", "Plutonium has no stable isotope, so this crystal is radioactive.", "r²SCAN+rVV10 can choose the wrong magnetic order, or give one to a crystal that really has none."], "caution": "Some of these results are doubtful; see the notes after them.", "values": {"formation_energy_eV_per_atom": -1.827, "energy_above_hull_meV_per_atom": 17, "cohesive_energy_eV_per_atom": 4.38, "band_gap_eV": 0.53, "gap_is_direct": false, "least_direct_gap_eV": 0.82, "density_g_per_cm3": 5.46, "volume_Å3_per_atom": 29.48, "magnetic_order": "ferromagnetic", "kind_of_order_is_decided_in_this_method": true, "net_moment_μB_per_formula_unit": 5.0, "formation_energy_with_spin_orbit_eV_per_atom": -1.818, "band_gap_with_spin_orbit_eV": 0.61, "dimensions_of_bonding": 3, "is_polar": false, "nearest_neighbours_Å": {"Sc–Se": 2.75, "Pu–Se": 2.91, "Rb–Se": 3.34}, "neighbours": {"Rb1": "6 Se (2 at 3.34 and 4 at 3.35 Å)", "Rb2": "6 Se at 3.46 Å [RbSe₆ octahedron, angles 74 to 106°]", "Sc": "6 Se (2 at 2.75 and 4 at 2.79 Å) [ScSe₆ octahedron, angles 83 to 97°]", "Pu": "6 Se at 2.91 Å [PuSe₆ octahedron, angles 83 to 97°]", "Se1": "2 Sc at 2.79 Å, 1 Pu at 2.91 Å and 3 Rb (1 at 3.34 and 2 at 3.46 Å)", "Se2": "1 Sc at 2.75 Å, 2 Pu at 2.91 Å and 3 Rb (2 at 3.35 and 1 at 3.46 Å)"}, "lowest_mixture_of_other_formulas": [{"formula": "RbPuSe2", "space_group": "R-3m", "share_of_atoms": 0.5, "formation_energy_eV_per_atom": -1.82, "structure_is_by_analogy": true}, {"formula": "RbScSe2", "space_group": "R-3m", "share_of_atoms": 0.5, "formation_energy_eV_per_atom": -1.867, "structure_is_by_analogy": true}], "energy_above_that_mixture_meV_per_atom": 17}, "structure": {"cell": {"a": 7.197, "b": 4.175, "c": 8.204, "beta": 106.93}, "sites": [["Rb", "1a", 0, 0, 0], ["Rb", "1e", 0.5, 0.5, 0], ["Sc", "1f", 0, 0.5, 0.5], ["Pu", "1g", 0.5, 0, 0.5], ["Se", "2m", 0.216, 0, 0.6902], ["Se", "2n", 0.2516, 0.5, 0.3039]], "relaxed_in": "r²SCAN+rVV10", "before_relaxation": {"source": "a calculated one from the Alexandria database", "space_group": "P2/m", "cell": {"a": 7.259, "b": 4.186, "c": 8.296, "beta": 106.89}, "sites": [["Rb", "1a", 0, 0, 0], ["Rb", "1e", 0.5, 0.5, 0], ["Sc", "1f", 0, 0.5, 0.5], ["Pu", "1g", 0.5, 0, 0.5], ["Se", "2m", 0.2161, 0, 0.6883], ["Se", "2n", 0.2555, 0.5, 0.3079]]}}, "notes_on_the_results": {"notes": ["Through its 6 Se, Sc shares edges with 2 Sc and 4 Pu. Through its 6 Se, Pu shares edges with 4 Sc and 2 Pu. That count leaves out Rb.", "The gap depends on the magnetic order: on the k-points of the final runs in r²SCAN+rVV10, an order with opposed spins at +1.6 meV per Pu has a gap about 0.4 eV wider than the given order's.", "The band gap is indirect, from Γ to the zone-boundary point k = (0.5, 0.5, 0). Both edges of the gap belong to the majority spin. The least direct gap within one spin lies at Γ. r²SCAN puts the filled 5f levels of plutonium too high and the empty ones too low, so the real gap may be much wider than r²SCAN's. Here k is in the reciprocal axes of the conventional cell."]}, "run_times": {"relaxation_and_ground_state": ["The learned potential PET-OMat, first guess at the structure, which DFT may not use (8 atoms): 8 s on 4 vCPUs (AMD EPYC).", "r²SCAN+rVV10 single point, 4 runs (8 atoms, spin-polarised): from 78 s (36 k-points) to 2.5 min (96 k-points, light settings) on 4 vCPUs (Intel Xeon), summing to 7.7 min.", "r²SCAN+rVV10 single point, 15 runs (spin-polarised): from 29 s (8 atoms, 100 k-points, light settings) to 5.0 min (16 atoms, 84 k-points) on 16 vCPUs (Intel Xeon), summing to 19 min.", "r²SCAN+rVV10 relaxation, 3 runs (spin-polarised): from 74 s to 3.0 min (both of those: 16 atoms, 48 k-points, 2 steps) on 16 vCPUs (Intel Xeon), summing to 6.8 min.", "r²SCAN+rVV10 single point with band energies, 2 runs (8 atoms, 168 k-points, spin-polarised): 58 s (bands at 35 k-points) and 85 s (bands at 169 k-points) on 16 vCPUs (Intel Xeon).", "r²SCAN+rVV10 single point with band energies (8 atoms, 50 k-points, bands at 15 k-points, spin-polarised): 2.0 min on 4 vCPUs (Intel Xeon).", "r²SCAN+rVV10+SOC single point with band energies (8 atoms, 50 k-points, bands at 15 k-points): 3.1 min on 16 vCPUs (Intel Xeon).", "Together these used 9.0 vCPU-hours."]}}